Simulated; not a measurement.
{"formula": "RuGe", "space_group": "Pm-3m", "property": "optical response and colour of a metal", "method": {"name": "r²SCAN", "program": "dft", "known_error": "In our tests on 21 metals, its reflectance near 633 nm missed the measured one by 4 percentage points in the median, but by 19 to 28 in copper, TiN and AuAl₂, and in an earlier test by 38 in VN."}, "notes": ["The spectrum is that of independent particles, without local fields or spin–orbit coupling. The free electrons' damping isn't calculated, but taken as 0.1 eV. The transitions between bands are smeared by 0.1 eV, and their lifetimes, which would smooth peaks and dips, are left out.", "A reflectance is a flat surface's at normal incidence, and the colour is that of its mirror reflection in daylight. They and ε are means over polarisations. The film is free-standing and has that mean ε, and the sunlight is AM1.5G. The sphere is far smaller than the wavelength, and a value for a range is a mean over photon energy. The dip is the lowest clear local minimum from 390 to 750 nm, and its place is only rough.", "The lowest plasmon is taken as the first energy at which ε₁ rises through zero with an ε₂ under 2, or under 5 if that zero is sharp. The strongest peak of energy loss can lie far higher. Over 8 eV ε₁ often grazes zero, so the plasmon can be many eV wide, and another zero could have counted. Its energy hasn't been tested against measurement."], "caution": "The crystal's structure or ground state is in some doubt; see the notes after the results.", "structure": {"cell": {"a": 3.009}, "sites": [["Ru", "1a", 0, 0, 0], ["Ge", "1b", 0.5, 0.5, 0.5]], "relaxed_in": "r²SCAN", "starting_structure": "a calculated one from the Open Quantum Materials Database"}, "values": {"unscreened_plasma_energy_of_free_electrons_eV": 6.51, "lowest_plasmon_eV": 20.62, "interband_onset_eV": null, "reflectance_percent": {"450 nm": 56, "550 nm": 46, "633 nm": 44, "650 nm": 44}, "permittivity_at_633_nm": {"ε1": 6.5, "ε2": 15}, "dip_in_reflectance": {"wavelength_nm": 680, "reflectance_percent": 44}, "interband_ε2": {"0.5 eV": 29, "0.75 eV": 13, "1 eV": 9.3, "1.25 eV": 8.8, "1.5 eV": 11, "2 eV": 15, "3 eV": 16, "5 eV": 8.6}, "colour_CIELAB": {"L*": 74, "a*": 0, "b*": -9, "C*": 9}, "sunlight_absorbed_by_an_opaque_piece_percent": 42, "daylight_through_a_10_nm_film_percent": 25, "absorption_of_a_small_sphere_in_water_um2_per_um3": {"400 to 700 nm": 12, "700 to 1350 nm": 8.4}, "mean_interband_ε2_from_800_to_2500_nm": 12}, "ground_state": {"method": "r²SCAN", "program": "dft", "energy_above_hull_meV_per_atom": 57, "magnetic_order": "none"}, "notes_on_the_results": {"notes": ["The DFT code found the electrons' ground state again for the spectrum, with its own PAW datasets, at the structure that an earlier build had relaxed. The spectrum's ε₁ includes, at each photon energy, the part from the empty bands above those that are summed, and from the atoms' cores where their datasets allow that.", "The mean ε₁ first rises through zero at 1.50 eV, but with an ε₂ of 12 that is too damped to count as a plasmon. The lowest zero that is sharp, or has little loss, is the plasmon at 20.62 eV.", "Up to 8 eV, the mean ε₂ of the transitions between bands has local peaks of 26 at 2.6 eV, 8.7 at 5.0 eV and 21 at 7.1 eV. It is already over 1 at 0.3 eV, the lowest energy that is looked at, so no onset is given. A clear window, in which it stays under 1 just above the plasmon, is looked for only where the plasmon lies under 5 eV.", "Between 0.5 and 5 eV, a small sphere of it in water absorbs with its most prominent peak at 4.44 eV, where its cross-section for each volume is 63 μm² per μm³ and ε is −1.2 + 6.8i. The sphere's plasmon needs ε₁ near −3.5 and a small ε₂.", "ε₁ only grazes zero at the plasmon of 20.62 eV, so a small change in ε₁ would remove that crossing. At energies just above the plasmon it stays under 0.03, and it turns negative again at 20.97 eV. Its widest positive stretch after that is from 22.64 eV to the spectrum's end, at 24.00 eV.", "The remaining notes are on the crystal's structure and ground state.", "Another structure of this formula, one from the Materials Project in space group P2_13, lies 50 meV per atom below the crystal."]}, "run_times": {"this_property": ["r²SCAN single point with independent-particle optics (2 atoms, 2,000 k-points, 16 empty bands, k·p interpolation between the k-points): 7 s on 16 vCPUs (Intel Xeon)."]}}